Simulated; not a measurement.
{"formula": "BaSr2SiO", "space_group": "P4/mmm", "property": "electric field gradients and quadrupole couplings", "method": {"name": "r²SCAN+rVV10", "program": "dft", "known_error": "These runs use's own PAW data, which differ from the ground state's."}, "notes": ["The gradients are for atoms at rest. Vzz is the tensor's principal value of largest size. A coupling is the size of eQVzz/h, for the isotope's tabulated quadrupole moment Q (Stone, IAEA, INDC(NDS)-0833, 2021)."], "caution": "Some of these results are doubtful; see the notes after them.", "values": {"sites": {"Ba": {"Vzz_1e21_V_per_m2": -10.6, "asymmetry": 0.0, "isotope": "137Ba", "quadrupole_coupling_size_MHz": 60.6, "highest_NQR_line_MHz": 30.3}, "Sr": {"Vzz_1e21_V_per_m2": -9.04, "asymmetry": 0.03, "isotope": "87Sr", "quadrupole_coupling_size_MHz": 66.7, "highest_NQR_line_MHz": 11.1}, "Si": {"Vzz_1e21_V_per_m2": 1.81, "asymmetry": 0.0}, "O": {"Vzz_1e21_V_per_m2": -2.2, "asymmetry": 0.0, "Vzz_axis": "along c (towards a neighbouring Ba)", "isotope": "17O", "quadrupole_coupling_size_MHz": 1.36, "highest_NQR_line_MHz": 0.408}}}, "structure": {"cell": {"a": 5.076, "c": 5.249}, "sites": [["Ba", "1a", 0, 0, 0], ["Sr", "2e", 0, 0.5, 0.5], ["Si", "1c", 0.5, 0.5, 0], ["O", "1b", 0, 0, 0.5]], "relaxed_in": "r²SCAN+rVV10", "starting_structure": "a calculated one from the Alexandria database"}, "ground_state": {"method": "r²SCAN+rVV10", "program": "dft", "energy_above_hull_meV_per_atom": 62, "magnetic_order": "none"}, "notes_on_the_results": {"notes": ["By Löwdin's projections in the DFT code, O's p orbital along the axis of Vzz holds 1.68 electrons, and the two across it 1.66 each on average. These counts move charge from anions to cations, so they compare only between sites with like neighbours, and to about 0.03 electron. In our tests an imbalance of under 0.2 electron followed the gradient poorly.", "At Ba, Sr and Si, a coarser mesh of k-points may change the gradient by up to a quarter, or by 0.04 × 10²¹ V/m² where it is small.", "The remaining notes are on the crystal's structure and ground state.", "The ground state's bands, in r²SCAN+rVV10, touch or overlap only slightly, and that functional can close a real gap."]}, "run_times": {"this_property": ["r²SCAN+rVV10 single point with electric field gradients (5 atoms, 2,816 k-points): 24 s on 4 vCPUs (Intel Xeon).", "r²SCAN+rVV10 single point with electric field gradients on a coarser k-mesh as a check (5 atoms, 1,296 k-points): 28 s on 4 vCPUs (Intel Xeon).", "r²SCAN+rVV10 single point (5 atoms, 288 k-points): 9 s on 4 vCPUs (AMD EPYC).", "Together these used 4.1 vCPU-minutes."]}}